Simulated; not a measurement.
{"formula": "IrPt2Ge4", "space_group": "C2/m", "property": "optical response and colour of a metal", "method": {"name": "r²SCAN", "program": "dft", "known_error": "In our tests on 21 metals, its reflectance near 633 nm missed the measured one by 4 percentage points in the median, but by 19 to 28 in copper, TiN and AuAl₂, and in an earlier test by 38 in VN."}, "notes": ["The spectrum is that of independent particles, without local fields or spin–orbit coupling. The free electrons' damping isn't calculated, but taken as 0.1 eV. The transitions between bands are smeared by 0.1 eV, and their lifetimes, which would smooth peaks and dips, are left out.", "A reflectance is a flat surface's at normal incidence, and the colour is that of its mirror reflection in daylight. They and ε are means over polarisations. The film is free-standing and has that mean ε, and the sunlight is AM1.5G. The sphere is far smaller than the wavelength, and a value for a range is a mean over photon energy.", "The lowest plasmon is taken as the first energy at which ε₁ rises through zero with an ε₂ under 2, or under 5 if that zero is sharp. The strongest peak of energy loss can lie far higher. Over 8 eV ε₁ often grazes zero, so the plasmon can be many eV wide, and another zero could have counted. Its energy hasn't been tested against measurement."], "structure": {"cell": {"a": 12.179, "b": 3.471, "c": 6.26, "beta": 116.15}, "sites": [["Ir", "2a", 0, 0, 0], ["Pt", "4i", 0.2606, 0, 0.3058], ["Ge", "4i", 0.0874, 0, 0.4458], ["Ge", "4i", 0.3611, 0, 0.0334]], "relaxed_in": "r²SCAN", "starting_structure": "a calculated one from the Alexandria database"}, "values": {"unscreened_plasma_energy_of_free_electrons_eV": 3.79, "least_unscreened_plasma_energy_over_polarisations_eV": 2.3, "polarisation_of_plasmon_and_onset": "in the direction in which the crystal conducts best", "lowest_plasmon_eV": 19.75, "interband_onset_eV": null, "reflectance_percent": {"450 nm": 48, "550 nm": 52, "633 nm": 55, "650 nm": 55}, "permittivity_at_633_nm": {"ε1": 3.4, "ε2": 21}, "interband_ε2": {"0.5 eV": 36, "0.75 eV": 26, "1 eV": 23, "1.25 eV": 31, "1.5 eV": 29, "2 eV": 20, "3 eV": 15, "5 eV": 13}, "colour_CIELAB": {"L*": 78, "a*": 0, "b*": 5, "C*": 5}, "sunlight_absorbed_by_an_opaque_piece_percent": 45, "daylight_through_a_10_nm_film_percent": 24, "width_of_hyperbolic_range_eV": 0.0, "absorption_of_a_small_sphere_in_water_um2_per_um3": {"400 to 700 nm": 13, "700 to 1350 nm": 3.9}, "mean_interband_ε2_from_800_to_2500_nm": 28}, "ground_state": {"method": "r²SCAN", "program": "dft", "energy_above_hull_meV_per_atom": 38, "magnetic_order": "none"}, "notes_on_the_results": {"notes": ["The free electrons' plasma energy is 3.79 eV (4.9 along b, 3.7 at 9° from c and 2.3 nearly perpendicular to the bc plane). The plasmon is given for light polarised in the direction in which the crystal conducts best. That polarisation's ε₁ first rises through zero at 0.98 eV, but with an ε₂ of 27 that is too damped to count as a plasmon. The lowest zero that is sharp, or has little loss, is the plasmon at 19.75 eV.", "Up to 8 eV, the mean ε₂ of the transitions between bands has a local peak of 34 at 1.4 eV. For light polarised in the direction in which the crystal conducts best, the ε₂ of the transitions between bands is already over 1 at 0.3 eV, the lowest energy that is looked at, so no onset is given. A clear window, in which it stays under 1 just above the plasmon, is looked for only where the plasmon lies under 5 eV.", "At 633 nm, by axis, ε is −7.4 + 23i along b, −0.26 + 21i at 10° from c and 18 + 18i nearly perpendicular to the bc plane. Depending on the polarisation, the reflectance runs from 48 to 63%, a contrast of 15 points.", "The absorption of a small sphere of it in water has no strong, clear peak between 0.5 and 5 eV, but rises to 39 μm² per μm³ by 5 eV. The sphere's plasmon needs ε₁ near −3.5 and a small ε₂.", "From 1.38 eV to 2.93 eV, ε₁ is negative for one polarisation and positive for another, and that is the widest of several such stretches. But to count as hyperbolic it has to be larger in size than ε₂ in both, and no such range is 0.05 eV wide. Within that stretch it comes nearest at 2.08 eV, where ε is −7.1 + 20i along b and 17 + 19i nearly perpendicular to the bc plane."]}, "run_times": {"this_property": ["r²SCAN single point with independent-particle optics (7 atoms, 512 k-points, 256-point k-mesh for the optics, 107 bands, k·p interpolation between the k-points): 88 s on 4 vCPUs (AMD EPYC)."]}}